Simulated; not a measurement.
{"formula": "CaTa2Ru3", "space_group": "P4/mmm", "property": "Mössbauer parameters", "of": {"nucleus": "99Ru"}, "method": {"name": "r²SCAN", "program": "dft", "known_error": "In our tests its isomer shifts missed 11 measured ones by 0.06 mm/s on average, of a range of 1.9."}, "notes": ["The parameters are for atoms at rest. Velocities are for the γ ray of 89.4 keV. The coupling is eQVzz, for the excited level's tabulated quadrupole moment Q of +231 mb (Stone, IAEA, INDC(NDS)-0833, 2021). A site's number counts its element's sites in the structure's order.", "The isomer shift is against Ru metal, from the density at the nucleus by a straight line that is fitted to the measured shifts of 11 sites. Four of those are complex ions, which we calculated in salts of our own choice. We haven't compared this nucleus's calculated couplings with measured ones.", "Spin–orbit coupling is left out, which can move the gradients at and beside Ta. In our tests it moved some heavy elements' by next to nothing, and Bi's in Bi₂Se₃ by over half."], "values": {"sites": {"Ru1": {"isomer_shift_mm_per_s": -0.1, "quadrupole_coupling_mm_per_s": -0.29, "Vzz_1e21_V_per_m2": -3.8, "asymmetry": 0, "Vzz_axis": "along c (towards a neighbouring Ru)"}, "Ru2": {"isomer_shift_mm_per_s": -0.06, "quadrupole_coupling_mm_per_s": 0.26, "Vzz_1e21_V_per_m2": 3.41, "asymmetry": 0, "Vzz_axis": "along c"}}, "mean_isomer_shift_mm_per_s": -0.07}, "structure": {"cell": {"a": 3.18, "c": 10.176}, "sites": [["Ca", "1a", 0, 0, 0], ["Ta", "2g", 0, 0, 0.3382], ["Ru", "1d", 0.5, 0.5, 0.5], ["Ru", "2h", 0.5, 0.5, 0.2066]], "relaxed_in": "r²SCAN", "starting_structure": "a calculated one from the Alexandria database"}, "ground_state": {"method": "r²SCAN", "program": "dft", "energy_above_hull_meV_per_atom": 0, "magnetic_order": "none"}, "notes_on_the_results": {"notes": ["By Löwdin's projections, Ru1's d orbitals hold 7.36 electrons, and dxy + dx²−y² − (dxz + dyz)/2 − dz² is −0.01, with z along the axis of Vzz; Ru2's d orbitals hold 7.43 electrons, and dxy + dx²−y² − (dxz + dyz)/2 − dz² is −0.07, with z along the axis of Vzz. These counts move charge from anions to cations, so they compare only between sites with like neighbours, and to about 0.03 electron. A positive imbalance makes Vzz more positive, but uneven p orbitals, which aren't counted, often outweigh it."]}, "run_times": {"this_property": ["r²SCAN single point with electric field gradients (6 atoms, 3,888 k-points): 9 s on 16 vCPUs (AMD EPYC).", "r²SCAN single point with electric field gradients (6 atoms, 1,800 k-points): 15 s on 4 vCPUs (AMD EPYC).", "r²SCAN single point (6 atoms, 864 k-points): 13 s on 4 vCPUs (AMD EPYC).", "Together these used 4.3 vCPU-minutes."]}}